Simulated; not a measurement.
{"material": "amorphous Nb₀.₈Zr₀.₂O₂.₄ on monolayer WSe₂", "family": "amorphous insulators on monolayer channels", "design": {"channel": "WSe2", "host": "Nb", "guest": "Zr", "share": 0.2, "nitrogen": 0}, "what": "one periodic stack of amorphous Nb₀.₈Zr₀.₂O₂.₄ and monolayer WSe₂, with two interfaces", "formula": "Nb28W12Zr7H8O88Se24", "method": "A stack is periodic, with one perfect trigonal prismatic sheet of 12 formula units between the two faces of a film of the insulator. The film was melted and quenched alone by the learned potential PET-MAD, with every mass set to 25 u, and four hydrogens on each face, which extra anions balance (two H₂O in an oxide). Restraints kept it within 21 Å, the anions apart, and each hydrogen on an anion near its face. That potential, with D3's dispersion, laid the sheet on the film and set the stack's height. Then r²SCAN+rVV10 relaxed its atoms for up to about eight steps at Γ, and r²SCAN at one other k-point lined up the sheet and the film's middle by the potentials at their atoms. The insulator's edges are medians over 6 cells of the glass alone, which PET-MAD quenched and r²SCAN relaxed. They are from PBE0 with 1/ε∞ of exact exchange, in one snapshot of PET-MAD's zero-point and 300 K vibrations. The sheet is cut from the 2H crystal, as r²SCAN+rVV10 relaxes that. Its edges are the free sheet's in HSE06, each moved as spin–orbit coupling moves r²SCAN's. The code is our DFT code, but for the crystal, the spin–orbit shifts and the glass's ε∞, which are VASP's.", "check_against_measurements": {"summary": "This method failed its check, against 20 barriers for holes by photoemission on MoS₂ and WS₂ of one or more layers. A change of insulator was 1.31 eV off (root mean square), where 0.5 was allowed and predicting no change gives 1.28. The values were 1.0 eV off, and the worst, one each of TiO₂ and ZnO, 2.5 eV. Three changes of channel on silica were 0.95 eV off, against 0.57. Six conduction edges by internal photoemission were from 0.4 eV too low to 1.4 eV too high. These figures are from before hydrogen was tethered to the anions in the melt. The channel's gap, which the barrier for electrons subtracts, is unchecked, as are the density, the permittivity and the bonds.", "properties": {}}, "caveats": ["The barriers rest on the dipoles of the film's faces, which the potential and the assumed amount of hydrogen set, and the standard errors leave that out. The potential feels no long-range field, and nothing keeps a film unpolarised. So a stack's barriers are for the film's middle, between faces whose own can differ by 2 eV. An insulator that is grown on a sheet may meet it quite differently, and its screening of the sheet's gap isn't included.", "A stack has a gap if r²SCAN gives it over 0.3 eV at its one k-point. The others are averaged in, and the mean is unsound if they are the majority.", "By our own rule, a cell is partly crystallised if its cations' strongest Bragg peak is over half a perfect crystal's. Glassy ones have 0.15 to 0.4 of it, and some lie between.", "The hybrid's gaps of these glasses can miss those of real films by about 2 eV either way. Silica's is 9.9 eV against a measured 8.9 (Afanas'ev and Stesmans, 2000).", "The quick quench leaves defects in some films, such as molecules of water, or silicon with under four anions."], "this_stack": {"electron_barrier_ev": -0.363, "hole_barrier_ev": 3.721, "r2scan_gap_at_one_k_point_ev": 1.045}, "mean_of_all_stacks": {"electron_barrier_ev": -0.336, "hole_barrier_ev": 3.692, "percent_with_a_gap": 93.75}, "partly_crystallised": false, "strongest_bragg_peak_of_the_cations": 0.224, "closest_pair_across_without_hydrogen": {"atoms": "Se–O", "angstrom": 2.98}, "hydrogens_on_no_anion": 0, "oxygens_with_two_or_more_hydrogens": 1, "quench_ps": 13.8, "structure_from_learned_potential": {"lattice_angstrom": [[11.424, 0.0, 0.0], [-5.712, 9.894, 0.0], [0.0, 0.0, 24.857]], "sites_fractional": [["W", 0.1853, 0.6948, 0.0621], ["Se", 0.8502, 0.3622, 0.9952], ["Se", 0.8524, 0.3602, 0.1289], ["W", 0.3524, 0.0278, 0.0622], ["Se", 0.0179, 0.6942, 0.9956], ["Se", 0.0194, 0.6953, 0.1296], ["W", 0.1859, 0.1943, 0.0614], ["Se", 0.8502, 0.8592, 0.9958], ["Se", 0.8533, 0.8641, 0.13], ["W", 0.352, 0.5286, 0.0625], ["Se", 0.0182, 0.1938, 0.9944], ["Se", 0.0193, 0.1954, 0.1265], ["W", 0.5187, 0.8618, 0.0627], ["Se", 0.1865, 0.5291, 0.9947], ["Se", 0.1839, 0.5271, 0.1285], ["W", 0.5192, 0.3618, 0.063], ["Se", 0.1856, 0.0267, 0.9952], ["Se", 0.1854, 0.0289, 0.1287], ["W", 0.6853, 0.6963, 0.0641], ["Se", 0.3537, 0.3619, 0.9957], ["Se", 0.3504, 0.3605, 0.1292], ["W", 0.8506, 0.0269, 0.0617], ["Se", 0.5197, 0.6956, 0.9963], ["Se", 0.5171, 0.6948, 0.1302], ["W", 0.6848, 0.194, 0.0622], ["Se", 0.3526, 0.8613, 0.9952], ["Se", 0.3514, 0.8611, 0.1293], ["W", 0.8523, 0.5286, 0.0632], ["Se", 0.5191, 0.1958, 0.9955], ["Se", 0.5185, 0.1941, 0.1293], ["W", 0.018, 0.8612, 0.0625], ["Se", 0.686, 0.5311, 0.998], ["Se", 0.685, 0.528, 0.1306], ["W", 0.0184, 0.3623, 0.061], ["Se", 0.6842, 0.0276, 0.9949], ["Se", 0.6863, 0.0284, 0.1293], ["O", 0.3483, 0.0433, 0.8706], ["O", 0.3645, 0.2525, 0.5972], ["O", 0.7214, 0.503, 0.7907], ["O", 0.28, 0.3792, 0.3912], ["O", 0.6191, 0.3601, 0.5426], ["O", 0.073, 0.3118, 0.7151], ["O", 0.4982, 0.775, 0.7313], ["O", 0.166, 0.5125, 0.321], ["Nb", 0.8903, 0.1734, 0.5869], ["Nb", 0.7709, 0.455, 0.7276], ["Nb", 0.0712, 0.4112, 0.7698], ["O", 0.9326, 0.6464, 0.7065], ["O", 0.4597, 0.5397, 0.881], ["O", 0.212, 0.3704, 0.8091], ["O", 0.4684, 0.7679, 0.5656], ["Nb", 0.1051, 0.5473, 0.5749], ["O", 0.2301, 0.9356, 0.4298], ["O", 0.9047, 0.4913, 0.5402], ["O", 0.3735, 0.3348, 0.6979], ["O", 0.2204, 0.6716, 0.6254], ["Nb", 0.8982, 0.6554, 0.5153], ["Zr", 0.1325, 0.2653, 0.452], ["O", 0.8877, 0.0514, 0.7648], ["O", 0.2002, 0.1411, 0.4281], ["Zr", 0.7263, 0.933, 0.693], ["Zr", 0.8344, 0.874, 0.8157], ["O", 0.8736, 0.8914, 0.2948], ["O", 0.7359, 0.1823, 0.4075], ["O", 0.4851, 0.5028, 0.5766], ["O", 0.9937, 0.8343, 0.4877], ["O", 0.1532, 0.947, 0.6792], ["Nb", 0.0768, 0.5513, 0.3947], ["O", 0.6465, 0.759, 0.6446], ["O", 0.4884, 0.1445, 0.6498], ["Nb", 0.4279, 0.3096, 0.5251], ["O", 0.5428, 0.8501, 0.4343], ["Zr", 0.6296, 0.7038, 0.5651], ["O", 0.1735, 0.74, 0.3598], ["O", 0.9596, 0.3711, 0.6024], ["O", 0.0126, 0.9925, 0.874], ["O", 0.7913, 0.664, 0.5687], ["O", 0.8276, 0.9826, 0.5728], ["O", 0.3913, 0.7247, 0.8396], ["Nb", 0.1983, 0.3601, 0.3093], ["O", 0.7137, 0.7838, 0.75], ["O", 0.4716, 0.3331, 0.4425], ["O", 0.4647, 0.9718, 0.7864], ["Nb", 0.3592, 0.138, 0.4172], ["O", 0.9258, 0.5127, 0.3489], ["O", 0.9419, 0.281, 0.8255], ["Nb", 0.3273, 0.8434, 0.4002], ["O", 0.5844, 0.9723, 0.6495], ["O", 0.7352, 0.705, 0.8592], ["O", 0.9898, 0.8621, 0.7851], ["O", 0.1147, 0.0205, 0.5486], ["O", 0.3851, 0.4198, 0.2989], ["Nb", 0.3251, 0.3255, 0.7751], ["O", 0.4525, 0.8829, 0.3418], ["O", 0.4767, 0.0506, 0.4074], ["O", 0.876, 0.132, 0.6614], ["O", 0.3305, 0.9335, 0.5831], ["O", 0.3611, 0.8833, 0.6931], ["O", 0.6484, 0.1714, 0.8437], ["O", 0.7592, 0.9873, 0.8551], ["O", 0.4841, 0.5203, 0.7749], ["Nb", 0.0281, 0.1125, 0.7017], ["O", 0.2849, 0.6539, 0.4207], ["Nb", 0.7763, 0.1267, 0.813], ["O", 0.4352, 0.2939, 0.8226], ["O", 0.1774, 0.1491, 0.7505], ["O", 0.2139, 0.569, 0.5164], ["O", 0.3908, 0.1139, 0.7439], ["Nb", 0.6077, 0.5194, 0.8488], ["Nb", 0.5315, 0.0729, 0.7086], ["O", 0.9122, 0.9397, 0.6792], ["Nb", 0.8176, 0.572, 0.3895], ["O", 0.2881, 0.3418, 0.5055], ["O", 0.9153, 0.1145, 0.238], ["O", 0.6462, 0.266, 0.7373], ["Zr", 0.2044, 0.918, 0.5152], ["O", 0.653, 0.4477, 0.3617], ["O", 0.4041, 0.5588, 0.6696], ["Nb", 0.5688, 0.6234, 0.7109], ["O", 0.7566, 0.9429, 0.3796], ["Nb", 0.3262, 0.4041, 0.6256], ["O", 0.7558, 0.3986, 0.648], ["Nb", 0.7549, 0.3513, 0.5795], ["O", 0.6924, 0.0704, 0.7409], ["Nb", 0.394, 0.8455, 0.6214], ["Nb", 0.6225, 0.0079, 0.3763], ["O", 0.8249, 0.7336, 0.377], ["Zr", 0.3106, 0.1362, 0.6708], ["Nb", 0.9496, 0.9827, 0.5166], ["Nb", 0.4669, 0.1303, 0.8217], ["O", 0.9609, 0.068, 0.4535], ["O", 0.7329, 0.1769, 0.5641], ["O", 0.1554, 0.1966, 0.6453], ["O", 0.2018, 0.4403, 0.5995], ["O", 0.6572, 0.5356, 0.6928], ["O", 0.3458, 0.8484, 0.4862], ["O", 0.925, 0.4377, 0.7506], ["O", 0.0403, 0.1924, 0.337], ["O", 0.2186, 0.5829, 0.7564], ["O", 0.0898, 0.7171, 0.5461], ["O", 0.5449, 0.6045, 0.3825], ["O", 0.1892, 0.7878, 0.7725], ["O", 0.7551, 0.5675, 0.4628], ["O", 0.7122, 0.0654, 0.3077], ["O", 0.3966, 0.2192, 0.3506], ["O", 0.0202, 0.2061, 0.5346], ["O", 0.5199, 0.6482, 0.488], ["Nb", 0.3599, 0.7711, 0.7715], ["Zr", 0.6738, 0.7673, 0.425], ["Nb", 0.3915, 0.7085, 0.4894], ["O", 0.1515, 0.3287, 0.2412], ["O", 0.0601, 0.3927, 0.4231], ["Nb", 0.0673, 0.8096, 0.7319], ["O", 0.9861, 0.6042, 0.4431], ["O", 0.3687, 0.1284, 0.5048], ["O", 0.6343, 0.4243, 0.8963], ["O", 0.763, 0.8188, 0.4983], ["Nb", 0.4614, 0.4198, 0.3688], ["Nb", 0.8727, 0.051, 0.3086], ["H", 0.8549, 0.824, 0.3238], ["H", 0.0028, 0.1978, 0.2301], ["H", 0.1641, 0.5661, 0.2914], ["H", 0.7002, 0.2406, 0.4159], ["H", 0.4141, 0.6587, 0.8548], ["H", 0.0972, 0.9938, 0.8688], ["H", 0.0174, 0.0391, 0.907], ["H", 0.3959, 0.4744, 0.9059]]}, "structure_after_r2scan": {"lattice_angstrom": [[11.424, 0.0, 0.0], [-5.712, 9.894, 0.0], [0.0, 0.0, 24.857]], "sites_fractional": [["W", 0.1806, 0.7394, 0.0656], ["Se", 0.8462, 0.4061, 0.9979], ["Se", 0.847, 0.4054, 0.1324], ["W", 0.347, 0.0719, 0.066], ["Se", 0.0137, 0.7391, 0.9983], ["Se", 0.0136, 0.7391, 0.1328], ["W", 0.1796, 0.2384, 0.0655], ["Se", 0.8465, 0.9055, 0.9984], ["Se", 0.8473, 0.907, 0.1328], ["W", 0.3471, 0.5729, 0.0658], ["Se", 0.0136, 0.239, 0.9976], ["Se", 0.0132, 0.2399, 0.1315], ["W", 0.5136, 0.9059, 0.0657], ["Se", 0.1811, 0.5733, 0.9982], ["Se", 0.1796, 0.5718, 0.1327], ["W", 0.5146, 0.4057, 0.0659], ["Se", 0.1808, 0.0718, 0.9986], ["Se", 0.1798, 0.0726, 0.1331], ["W", 0.6802, 0.7396, 0.0661], ["Se", 0.3474, 0.4055, 0.9993], ["Se", 0.3467, 0.4051, 0.1327], ["W", 0.8466, 0.0727, 0.0651], ["Se", 0.5139, 0.7393, 0.9985], ["Se", 0.5134, 0.7393, 0.1332], ["W", 0.68, 0.2388, 0.0652], ["Se", 0.3473, 0.9058, 0.9984], ["Se", 0.347, 0.9055, 0.1331], ["W", 0.8469, 0.5726, 0.0656], ["Se", 0.5126, 0.238, 0.9985], ["Se", 0.5141, 0.2388, 0.133], ["W", 0.0135, 0.9056, 0.0658], ["Se", 0.6804, 0.5742, 0.9993], ["Se", 0.6807, 0.5727, 0.1333], ["W", 0.0134, 0.4062, 0.0648], ["Se", 0.6795, 0.0721, 0.9979], ["Se", 0.6808, 0.0728, 0.1327], ["O", 0.3508, 0.027, 0.8692], ["O", 0.3629, 0.2388, 0.5942], ["O", 0.7199, 0.4761, 0.7882], ["O", 0.279, 0.3639, 0.3884], ["O", 0.6149, 0.3381, 0.5394], ["O", 0.0773, 0.2986, 0.7122], ["O", 0.4992, 0.7607, 0.7276], ["O", 0.1583, 0.5011, 0.3153], ["Nb", 0.8936, 0.1634, 0.585], ["Nb", 0.7816, 0.449, 0.7241], ["Nb", 0.0775, 0.3993, 0.7666], ["O", 0.9368, 0.6359, 0.7053], ["O", 0.463, 0.523, 0.8761], ["O", 0.2189, 0.3603, 0.8053], ["O", 0.4669, 0.7553, 0.5636], ["Nb", 0.1043, 0.5345, 0.5732], ["O", 0.228, 0.9238, 0.4284], ["O", 0.903, 0.4719, 0.5365], ["O", 0.3779, 0.3207, 0.696], ["O", 0.2215, 0.6577, 0.6229], ["Nb", 0.8981, 0.6394, 0.5142], ["Zr", 0.1199, 0.2461, 0.4456], ["O", 0.8955, 0.0424, 0.7621], ["O", 0.1921, 0.1234, 0.4245], ["Zr", 0.7282, 0.9202, 0.6893], ["Zr", 0.8386, 0.8623, 0.8145], ["O", 0.9223, 0.914, 0.3073], ["O", 0.7242, 0.1568, 0.4302], ["O", 0.4809, 0.4833, 0.5721], ["O", 0.9909, 0.8188, 0.487], ["O", 0.1558, 0.9368, 0.678], ["Nb", 0.0821, 0.5464, 0.3925], ["O", 0.6468, 0.7453, 0.6416], ["O", 0.4905, 0.1286, 0.6462], ["Nb", 0.4232, 0.3019, 0.5219], ["O", 0.5439, 0.8423, 0.4375], ["Zr", 0.6253, 0.6848, 0.5635], ["O", 0.181, 0.7349, 0.3569], ["O", 0.9611, 0.3572, 0.6016], ["O", 0.012, 0.983, 0.8722], ["O", 0.7863, 0.6425, 0.5667], ["O", 0.8298, 0.9703, 0.5718], ["O", 0.3927, 0.7069, 0.8358], ["Nb", 0.2046, 0.3574, 0.3107], ["O", 0.7171, 0.7749, 0.7472], ["O", 0.4712, 0.3242, 0.4406], ["O", 0.4663, 0.9592, 0.783], ["Nb", 0.3547, 0.1283, 0.4156], ["O", 0.9291, 0.5083, 0.3474], ["O", 0.948, 0.2698, 0.822], ["Nb", 0.3298, 0.8364, 0.3993], ["O", 0.5845, 0.9595, 0.6483], ["O", 0.7449, 0.6897, 0.8532], ["O", 0.9967, 0.8562, 0.7816], ["O", 0.1114, 0.009, 0.546], ["O", 0.3928, 0.4272, 0.2983], ["Nb", 0.3305, 0.3111, 0.7735], ["O", 0.4632, 0.8831, 0.3434], ["O", 0.4728, 0.0456, 0.4064], ["O", 0.8786, 0.118, 0.6593], ["O", 0.3264, 0.9215, 0.5819], ["O", 0.3563, 0.8662, 0.6912], ["O", 0.6533, 0.1593, 0.8404], ["O", 0.7632, 0.975, 0.8524], ["O", 0.4865, 0.5056, 0.7721], ["Nb", 0.0302, 0.0954, 0.7009], ["O", 0.2864, 0.6452, 0.4189], ["Nb", 0.7822, 0.1156, 0.8109], ["O", 0.4426, 0.2807, 0.8214], ["O", 0.1828, 0.1359, 0.7486], ["O", 0.2133, 0.5589, 0.5149], ["O", 0.3974, 0.1052, 0.7419], ["Nb", 0.6128, 0.5025, 0.8481], ["Nb", 0.5406, 0.0686, 0.7077], ["O", 0.9157, 0.9253, 0.676], ["Nb", 0.8177, 0.5599, 0.3884], ["O", 0.2792, 0.3223, 0.5002], ["O", 0.8973, 0.0936, 0.2433], ["O", 0.6569, 0.2506, 0.7311], ["Zr", 0.2035, 0.9068, 0.5136], ["O", 0.654, 0.441, 0.3574], ["O", 0.4065, 0.544, 0.6667], ["Nb", 0.571, 0.6123, 0.7098], ["O", 0.7431, 0.9215, 0.373], ["Nb", 0.3216, 0.3861, 0.6249], ["O", 0.7584, 0.3914, 0.6447], ["Nb", 0.7514, 0.3351, 0.5767], ["O", 0.6931, 0.0495, 0.7404], ["Nb", 0.3931, 0.8359, 0.621], ["Nb", 0.627, 0.0097, 0.3807], ["O", 0.825, 0.7225, 0.3806], ["Zr", 0.3156, 0.1239, 0.6681], ["Nb", 0.9454, 0.9675, 0.5145], ["Nb", 0.4698, 0.116, 0.8212], ["O", 0.9492, 0.046, 0.4498], ["O", 0.7329, 0.1614, 0.5635], ["O", 0.1588, 0.1855, 0.6439], ["O", 0.2017, 0.4253, 0.5965], ["O", 0.6638, 0.5288, 0.6921], ["O", 0.3421, 0.8369, 0.4849], ["O", 0.9297, 0.4246, 0.7466], ["O", 0.0412, 0.1957, 0.3469], ["O", 0.2213, 0.5716, 0.7513], ["O", 0.0855, 0.702, 0.5463], ["O", 0.5439, 0.5931, 0.3838], ["O", 0.1922, 0.7764, 0.773], ["O", 0.7567, 0.54, 0.4617], ["O", 0.7375, 0.1021, 0.3227], ["O", 0.3945, 0.2119, 0.3488], ["O", 0.0159, 0.1919, 0.5296], ["O", 0.5165, 0.6333, 0.486], ["Nb", 0.3626, 0.7586, 0.7689], ["Zr", 0.6722, 0.7571, 0.4235], ["Nb", 0.3937, 0.6996, 0.4886], ["O", 0.1468, 0.2788, 0.2485], ["O", 0.0618, 0.3868, 0.4209], ["Nb", 0.0744, 0.8001, 0.7308], ["O", 0.9966, 0.602, 0.4414], ["O", 0.3613, 0.1171, 0.5016], ["O", 0.6449, 0.4197, 0.8983], ["O", 0.7593, 0.8008, 0.498], ["Nb", 0.4658, 0.4101, 0.3657], ["Nb", 0.8838, 0.0539, 0.3159], ["H", 0.8914, 0.8391, 0.3334], ["H", 0.9967, 0.1602, 0.2389], ["H", 0.1384, 0.5401, 0.2846], ["H", 0.684, 0.2074, 0.4442], ["H", 0.4173, 0.642, 0.8513], ["H", 0.0959, 0.9811, 0.8718], ["H", 0.9985, 0.0046, 0.9086], ["H", 0.4158, 0.4779, 0.909]]}, "definitions": "The barrier for holes is the channel's valence edge less the insulator's, and that for electrons is the insulator's conduction edge less the channel's. By our own rule, the glass's valence edge passes over one filled level for every 20 anions, which in oxides usually puts it 0.2 to 0.7 eV under the highest, and with nitrogen can put it further. Its conduction edge passes over up to as many empty levels that are spread over fewer than ten atoms.", "run_times": ["r²SCAN and HSE06 on the channel in our DFT code, 2 runs (3 to 12 atoms): 24 to 45 s each on 16 vCPUs (AMD EPYC, Intel Xeon).", "melt, quench and vibrations of the glass with PET-MAD, 6 runs (102 atoms): 2,192 to 2,818 s each on 4 vCPUs (AMD EPYC).", "r²SCAN relaxation of the glass in our DFT code, 6 runs (102 atoms): 332 to 921 s each on 16 vCPUs (AMD EPYC, Intel Xeon).", "levels of the glass in our DFT code, once with HSE06 and twice with dielectric-dependent PBE0, 6 runs (102 atoms): 300 to 539 s each on 16 vCPUs (AMD EPYC).", "melt and quench of the film with PET-MAD, 16 runs (131 atoms): 1,866 to 2,802 s each on 4 vCPUs (AMD EPYC).", "relaxation of the sheet on the film with PET-MAD and D3, 16 runs (167 atoms): 266 to 1,051 s each on 4 vCPUs (AMD EPYC).", "r²SCAN+rVV10 relaxation of the stack in our DFT code, 16 runs (167 atoms): 84 to 233 s each on 16 vCPUs (AMD EPYC, Intel Xeon)."]}